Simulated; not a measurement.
{"formula": "Ni8Rh6Zn", "space_group": "P-1", "property": "relaxed structure and formation energy", "method": {"name": "r²SCAN", "program": "dft", "known_error": "On magnetic metals in our tests, it missed measured formation enthalpies by 0.08 eV per atom and volumes by 2% on average. Its competing phases and elements may have used any of our builds. Put on one zero, their energies agreed within 0.13 meV per atom in nine of ten, but about one magnetic run in fifty ended in another state."}, "notes": ["A learned potential took the relaxation's first steps, and DFT finished it. No distortion of lower symmetry was looked for, except any that an order of spins or orbitals brings, so the crystal may be unstable against one.", "The hull is built from a list of measured and predicted phases of these elements, in the same method. Most of those were relaxed by a learned potential and then loosely by DFT, which in a few left the potential's cell as it was.", "In our tests the cohesive energies of 22 transition metals missed by 0.4 eV per atom on average, and a compound carries its elements' errors in proportion.", "The states at the Fermi level are averaged over about 0.1 eV.", "A label such as Ni1 counts that element's sites, in the structure's order.", "The formation energy is relative to ferromagnetic fcc Ni, fcc Rh and hcp Zn.", "Our list of phases has no other structure of this formula, so none was compared.", "The calculation leaves out spin–orbit coupling, which is strong on Rh, and can change or remove the moments, and with them the order and any gap.", "r²SCAN can give a metal moments that are too large, or that the real one lacks, and can choose the wrong order."], "structure": {"cell": {"a": 4.517, "b": 6.807, "c": 6.803, "alpha": 73.18, "beta": 71.26, "gamma": 70.91}, "sites": [["Ni", "2i", -0.0011, 0.6683, 0.6682], ["Ni", "2i", 0.3975, 0.201, 0.0043], ["Ni", "2i", 0.4, 0.5312, 0.3363], ["Ni", "2i", 0.4021, 0.8626, 0.6665], ["Rh", "2i", 0.2017, 0.2734, 0.6595], ["Rh", "2i", 0.2048, 0.599, 0.997], ["Rh", "2i", 0.2088, 0.9348, 0.3318], ["Zn", "1a", 0, 0, 0]], "relaxed_in": "r²SCAN", "before_relaxation": {"source": "a calculated one from the Alexandria database", "space_group": "P-1", "cell": {"a": 4.557, "b": 6.871, "c": 6.876, "alpha": 73.17, "beta": 71.54, "gamma": 70.65}, "sites": [["Ni", "2i", 0.0013, 0.6676, 0.6678], ["Ni", "2i", 0.4009, 0.1988, 0.0026], ["Ni", "2i", 0.4019, 0.5316, 0.3348], ["Ni", "2i", 0.405, 0.8619, 0.6685], ["Rh", "2i", 0.2012, 0.2715, 0.661], ["Rh", "2i", 0.2042, 0.5971, 0.9983], ["Rh", "2i", 0.2064, 0.9341, 0.3339], ["Zn", "1a", 0, 0, 0]]}}, "values": {"formation_energy_eV_per_atom": -0.025, "energy_above_hull_meV_per_atom": 35, "cohesive_energy_eV_per_atom": 4.78, "band_gap_eV": 0.0, "states_at_fermi_level_per_eV_per_atom": 0.97, "unenhanced_sommerfeld_coefficient_mJ_per_K2_per_mol_of_atoms": 2.29, "density_g_per_cm3": 10.45, "volume_Å3_per_atom": 12.21, "magnetic_order": "ferromagnetic", "kind_of_order_is_decided_in_this_method": true, "net_moment_μB_per_formula_unit": 11.27, "dimensions_of_bonding": 3, "is_polar": false, "nearest_neighbours_Å": {"Ni–Rh": 2.5, "Ni–Ni": 2.54, "Rh–Zn": 2.58}, "neighbours": {"Ni1 and Ni3": "6 Rh at 2.50 to 2.60 Å and 6 Ni at 2.54 to 2.61 Å [cuboctahedron]", "Ni2": "6 Rh at 2.54 to 2.63 Å, 4 Ni (2 at 2.55, 1 at 2.60 and 1 at 2.61 Å) and 2 Zn at 2.60 and 2.61 Å [cuboctahedron]", "Ni4": "5 Ni at 2.54 to 2.60 Å, 6 Rh at 2.55 to 2.65 Å and 1 Zn at 2.61 Å [cuboctahedron]", "Rh1, Rh2 and Rh3": "8 Ni at 2.50 to 2.65 Å, 3 Rh at 2.57 to 2.65 Å and 1 Zn at 2.58 to 2.63 Å [cuboctahedron]", "Zn": "6 Rh (2 at 2.58, 2 at 2.59 and 2 at 2.63 Å) and 6 Ni (2 at 2.60 and 4 at 2.61 Å) [cuboctahedron]"}, "lowest_mixture_of_other_formulas": [{"formula": "Ni4Rh", "space_group": "I4/m", "share_of_atoms": 0.667, "formation_energy_eV_per_atom": -0.002, "structure_is_from": "Alexandria"}, {"formula": "Rh", "share_of_atoms": 0.2}, {"formula": "RhZn", "space_group": "Pm-3m", "share_of_atoms": 0.133, "formation_energy_eV_per_atom": -0.436, "structure_is_from": "the Materials Project"}], "energy_above_that_mixture_meV_per_atom": 35}, "run_times": {"relaxation_and_ground_state": ["The learned potential PET-OMat, first guess at the structure, which DFT may not use (15 atoms): 7 s on 4 vCPUs (AMD EPYC).", "r²SCAN single point, 54 runs: from 7 s (15 atoms, 60 k-points, spin-polarised) to 8.6 min (60 atoms, 154 k-points, spin-polarised) on 16 vCPUs, summing to 54 min.", "r²SCAN relaxation, 4 runs (spin-polarised, 5 steps): from 75 s (30 atoms, 120 k-points) to 7.3 min (60 atoms, 64 k-points) on 16 vCPUs, summing to 12 min.", "r²SCAN single point, with its SCF unconverged, 2 runs (15 atoms, 200 k-points, spin-polarised, light settings): 7.8 to 14 min each on 16 vCPUs.", "r²SCAN single point, 2 runs (15 atoms, 200 k-points, spin-polarised, light settings): 3.0 to 3.6 min each on 32 vCPUs (AMD EPYC).", "r²SCAN single point with band energies, 3 runs (15 atoms, 616 k-points, spin-polarised): from 2.2 min (bands at 241 k-points) to 3.4 min (bands at 242 k-points) on 16 vCPUs (Intel Xeon), summing to 8.1 min.", "Together these used 29 vCPU-hours."]}}